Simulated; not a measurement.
{"formula": "RbCoCr2O8", "space_group": "P-1", "property": "Bader charges", "method": {"name": "r²SCAN+U (U = 2.3 eV on Co and 1 eV on Cr), with Bader's analysis of the density", "program": "our DFT code", "known_error": "In our tests on over 100 crystals, our DFT code's and VASP's mean charges of an element differed by 0.01 e in the median, and by about 0.3 e at most, in perchlorates, where our DFT code's match a calculation with all the electrons."}, "notes": ["Sites are numbered by element in the order of the structure's list, and are given only where an element's atoms differ by 0.05 e or more.", "A Bader charge is not an oxidation state: in a salt it's usually smaller, and in an alloy it also counts how the atoms share the space.", "Our own script averages the atoms' charges, and gives any maximum of the density on a bond between two like atoms of a non-metal or metalloid to those atoms.", "The remaining notes are on the crystal's structure and ground state.", "In a compound of low-spin Fe, Co or Ni without moments, the gap in r²SCAN+U can be too wide as well as too narrow."], "structure": {"cell": {"a": 4.848, "b": 5.136, "c": 8.354, "alpha": 71.2, "beta": 77.2, "gamma": 62.82}, "sites": [["Rb", "1a", 0, 0, 0], ["Co", "1h", 0.5, 0.5, 0.5], ["Cr", "2i", 0.1708, 0.2284, 0.3133], ["O", "2i", 0.212, 0.559, 0.693], ["O", "2i", 0.2345, 0.8647, 0.3619], ["O", "2i", 0.3063, 0.2985, 0.4496], ["O", "2i", 0.3252, 0.3143, 0.1253]], "relaxed_in": "r²SCAN+U (U = 2.3 eV on Co and 1 eV on Cr)", "starting_structure": "a calculated one from the Open Quantum Materials Database"}, "values": {"mean_charges_e": {"Rb": 0.92, "Co": 1.64, "Cr": 2.2, "O": -0.87}, "charges_of_unlike_sites_e": {"O1": -0.89, "O2": -0.92, "O3": -0.85, "O4": -0.81}, "mean_basin_volumes_Å3": {"Rb": 27.9, "Co": 7.0, "Cr": 7.1, "O": 15.6}}, "ground_state": {"method": "r²SCAN+U", "program": "our DFT code", "energy_above_hull_meV_per_atom": 37, "magnetic_order": "none"}, "run_times": {"this_property": ["Our DFT code, r²SCAN+U single point with Bader charges (12 atoms, 224 k-points): 20 s on 16 vCPUs (Intel Xeon)."]}}